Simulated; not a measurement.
{"formula": "LiBaCeO3", "space_group": "Cmcm", "property": "magnetic ground state among collinear orders", "method": {"name": "r²SCAN+U (U = 1 eV on Ce)", "program": "dft", "known_error": "On oxides and halides of Ce and uranium we have tested it on only two measured magnets, which are too few to give its error."}, "notes": ["The moments are spins alone, and a site's is that within a sphere whose radius is about 0.4 of its atom's shortest bond.", "The electrons with a U may settle in several states, and this is the lowest that a search found in this cell. The moment on Ce is the spin alone, without the orbital moment, which opposes the spin and is usually larger.", "In our tests on UO₂, CeO₂ and CeF₃, the gap in r²SCAN+U was about 1 to 3 eV too narrow (against the measured gaps in Chen and Kaltsoyannis, J. Phys. Chem. C 126, 11426, 2022; Lukens et al., Chemical Science, 2023; and Itoh et al., Journal of Luminescence, 2009)."], "caution": "Some of these results are doubtful; see the notes after them.", "values": {"magnetic_order": "antiferromagnetic", "kind_of_order_is_decided_in_this_method": true, "net_moment_μB_per_formula_unit": 0.0, "site_moments_μB": {"Ce": [0.92, -0.92]}, "list_of_orders": [{"order": "the ground state's order (spins opposed in all of the Ce–Ce pairs at 3.62 Å and all at 4.59 Å)", "energy_meV_per_magnetic_atom": -1.6}, {"order": "spins opposed in all of the Ce–Ce pairs at 3.62 Å and half at 4.59 Å", "energy_meV_per_magnetic_atom": -1.5}, {"order": "spins opposed in all of the Ce–Ce pairs at 3.62 Å and none at 4.59 Å", "energy_meV_per_magnetic_atom": -1.3}, {"order": "spins opposed in half of the Ce–Ce pairs at 3.62 Å and all at 4.59 Å", "energy_meV_per_magnetic_atom": -1.1}, {"order": "parallel spins", "energy_meV_per_magnetic_atom": 0}]}, "structure": {"cell": {"a": 3.621, "b": 11.587, "c": 9.184}, "sites": [["Li", "4c", 0, 0.4703, 0.25], ["Ba", "4c", 0, 0.745, 0.25], ["Ce", "4a", 0, 0, 0], ["O", "4c", 0, 0.0636, 0.25], ["O", "8f", 0, 0.3789, 0.079]], "relaxed_in": "r²SCAN+U (U = 1 eV on Ce)", "starting_structure": "a calculated one from the Alexandria database"}, "ground_state": {"method": "r²SCAN+U", "program": "dft", "energy_above_hull_meV_per_atom": 18}, "notes_on_the_results": {"notes": ["By their coarse meshes of k-points, the list's energies can be several meV off.", "Spins are opposed in all of the Ce–Ce pairs at 3.62 Å and in all at 4.59 Å. The spins form alternating (112) layers, 2.8 Å apart. The pairs that O bridges at over 140° are Ce–O–Ce at 4.59 Å (144°), all opposed.", "This is the lowest state found from 11 collinear starts. The list's distances and energies, per Ce, are from rougher runs with fewer k-points, on the structure relaxed from parallel spins. With the full k-points, and relaxed only where that promised a gain, this state lies 1.6 meV per Ce below parallel spins. Relaxing this order promised next to no gain, so its structure is the one to which the parallel start relaxed. The list leaves out further states, from −0.7 up."]}}